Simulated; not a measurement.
{"formula": "Ba5Mn3O12F", "space_group": "P6_3/m", "property": "effective masses", "method": {"name": "r²SCAN+U without spin–orbit coupling or phonons, as the bare bands' conductivity masses, averaged over each edge's carriers at 300 K", "program": "The DFT code and BoltzTraP2 26.3.1"}, "notes": ["A carrier's mass is the harmonic mean over directions.", "The distance to the next band is the least at one k-point, among the states within 0.1 eV of the edge.", "The masses are averaged over magnetic domains.", "A density-of-states mass is that of one band with both spins which would hold as many carriers.", "The moments are held in their order, which a real crystal may have lost at 300 K. Another order, even of nearly the same energy, can halve or double a heavy mass.", "Values are capped at 50 mₑ. A heavier mass is only rough, and the interpolation's noise can make it far too light.", "These masses can depend strongly on the U, and with the same U two codes differed by a quarter in one of our tests. Real carriers in such a crystal may hop as small polarons, which are left out.", "Coordinates of k are in the reciprocal axes of the conventional cell.", "The remaining notes are on the crystal's structure and ground state.", "In our tests on oxides, the gap in r²SCAN with a U missed measured ones by 0.5 eV on average, and was about as often too wide as too narrow.", "r²SCAN+U can choose the wrong magnetic order, or give one to a crystal that really has none."], "caution": "Some of these results are doubtful; see the notes after them.", "values": {"electron_mass_mₑ": 15, "electron_masses_by_direction_mₑ": {"in the ab plane": "over 50", "along c": 6.2}, "electron_density_of_states_mass_mₑ": 7.7, "effective_density_of_conduction_states_at_300_K_per_cm3": 5.4e+20, "conduction_bottom_at": "near k = (0.17, 0, 0)", "distance_to_the_next_conduction_band_of_its_spin_eV": 0.0, "distance_to_the_conduction_bottom_of_the_other_spin_eV": 0.03, "hole_mass_mₑ": 7.8, "hole_masses_by_direction_mₑ": {"in the ab plane": 16, "along c": 3.8}, "hole_density_of_states_mass_mₑ": 5.7, "effective_density_of_valence_states_at_300_K_per_cm3": 3.4e+20, "valence_top_at": "near k = (0.17, 0, 0)", "distance_to_the_next_valence_band_of_its_spin_eV": 0.0, "distance_to_the_valence_top_of_the_other_spin_eV": 0.03}, "structure": {"cell": {"a": 10.307, "c": 7.691}, "sites": [["Ba", "4f", "1/3", "2/3", 0.0026], ["Ba", "6h", 0.2383, 0.012, 0.25], ["Mn", "6h", 0.0281, 0.6261, 0.25], ["O", "6h", 0.1144, 0.5231, 0.25], ["O", "6h", 0.4773, 0.3166, 0.25], ["O", "12i", 0.0897, 0.7414, 0.0761], ["F", "2b", 0, 0, 0]], "relaxed_in": "r²SCAN+U (U = 1.7 eV on Mn)", "starting_structure": "a calculated one from the Materials Project"}, "ground_state": {"method": "r²SCAN+U", "program": "dft", "energy_above_hull_meV_per_atom": 15, "magnetic_order": "ferrimagnetic", "kind_of_order_is_decided_in_this_method": false}, "notes_on_the_results": {"notes": ["Electrons, whose edge lies at a point near k = (0.17, 0, 0): 53 mₑ in the ab plane and 6.23 along c, with a harmonic mean of 15.1. Their density-of-states mass, that of one band with both spins which would hold as many carriers as all their valleys do, is 7.71 mₑ. At the edge's own wavevector, the next band of its spin lies 0.06 eV higher. Among the states within 0.1 eV of the edge, that vertical distance falls to zero. The other spin's edge lies about 0.03 eV higher.", "The remaining notes are on the crystal's structure and ground state.", "The crystal lies 15 meV per atom above another structure of this formula, one from the Materials Project in space group P6_3/m too but with its atoms arranged differently.", "The magnetic order is undecided, since the lowest states are too close to rank with confidence."], "on_the_method": {"known_error": "We have no test on magnets or on bands as narrow as its electrons' and holes', whose masses depend strongly on the functional and the U, and whose real carriers often hop as small polarons."}}, "run_times": {"this_property": ["r²SCAN+U single point with band energies, 8 runs (42 atoms, 80 k-points, spin-polarised): from 55 s (bands at 2 k-points) to 5.3 min (bands at 160 k-points) on 16 vCPUs, summing to 29 min.", "BoltzTraP2, band interpolation and Boltzmann transport (42 atoms, 30 bands, 227 irreducible k-points): 7 s on 4 vCPUs (Intel Xeon).", "Together these used 7.8 vCPU-hours."]}}